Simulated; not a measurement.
{"series": "the reactions of one O vacancy (at O222, a vacancy of O) in a stack of SiO₂ on the polar faces of 4H-SiC (model 3), by the reagent", "what_changes": "the reagent", "about": "These values are gathered from the members' own records, and the series may have further members that aren't given here. A pair of members is compared in the methods that have both. The methods disagree on it if two put it in opposite orders, each by more than any stated margin, and it's otherwise too close to tell if one is within that margin. Signs are counted likewise. A percentage is null where the mean size is within the margin. Agreement between methods doesn't show that they're right.", "quantities": [{"quantity": "the barrier from the start, in eV", "methods_and_checks": ["Plane-wave PAW DFT, with waves that fade out about a cutoff of 510 eV and end at 561, the one k-point (¼, ¼, ¼) and 0.01 eV of Gaussian smearing. A learned potential proposed each route, and r²SCAN and HSE06 each relaxed its ends and its elastic band, unless a member's note says otherwise. The other hybrids are single points on HSE06's path, and the other functionals on r²SCAN's. Each member has its own lowest route, so the partner atoms can differ, as well as what the series changes. A route has a start and an end. Each is this route's own local minimum, with the reactants or the products side by side, and their lowest form can lie well under it. A site alone was relaxed once from the clean stack's structure, with no search for lower forms. Against 10 measured activation energies of H₂'s reaction with dangling bonds and of the H's loss, with zero-point terms, HSE06 was 0.35 eV off on average (16% of their size). That missed our marks, but beat predicting no change between like cases. The others' mean misses were: HISS 0.36 eV (17%), r²SCAN 0.39 eV (18%). At the Si and Ge of a channel, its barriers counted from H₂ in the gas were on average 0.33 eV too low (21%), and its energies to free an H atom 0.48 eV too high (18%). Some of the measured barriers count from H₂ dissolved in the oxide, which could move that first error by 0.1 eV (6%) either way. Those are all in Si, SiGe, SiC or SiO₂, and no other material's, passivant's or step's energy was checked."], "members": [{"member": "HF", "note": "The step is Si–C + HF → Si–F + H–C. In HSE06 the program warned that an end may lie above its minimum, which would make the barrier from it too low. In HSE06 and r²SCAN an atom over 5 Å away moves by over 0.4 Å between the ends, so the energies may include a change in the stack itself.", "HSE06": 2.58, "HISS": 2.71, "r²SCAN": 2.5, "r²SCAN+rVV10": 2.48, "RPBE": 2.58}, {"member": "H₂", "note": "The step is Si–C + H₂ → Si–H + H–C. In HSE06 and r²SCAN an atom over 5 Å away moves by over 0.4 Å between the ends, so the energies may include a change in the stack itself.", "HSE06": 2.77, "HISS": 2.94, "r²SCAN": 2.75, "r²SCAN+rVV10": 2.75, "RPBE": 2.72}, {"member": "H₂O", "note": "The step is Si–C + H₂O → Si–OH + H–C. In HSE06 and r²SCAN the step between the relaxed ends differs from its name, as Si200–O281 also breaks. In HSE06 and r²SCAN an atom over 5 Å away moves by over 0.4 Å between the ends, so the energies may include a change in the stack itself.", "HSE06": 3.04, "HISS": 3.14, "r²SCAN": 3.03, "r²SCAN+rVV10": 3.01, "RPBE": 3.08}], "agreement": {"margin": 0.05, "all methods": {"on_each_member's_sign": {"agree": 3, "disagree": 0}, "on_each_pair's_order": {"agree": 3, "disagree": 0}}, "HISS against HSE06": {"on_each_member's_sign": {"agree": 3, "disagree": 0}, "on_each_pair's_order": {"agree": 3, "disagree": 0}, "mean_difference": 0.133, "mean_absolute_difference_as_percent_of_the_mean_size": 4.8, "mean_absolute_difference_in_changes_between_members_as_percent_of_their_mean_size": 15.2}, "r²SCAN against HSE06": {"on_each_member's_sign": {"agree": 3, "disagree": 0}, "on_each_pair's_order": {"agree": 3, "disagree": 0}, "mean_difference": -0.0367, "mean_absolute_difference_as_percent_of_the_mean_size": 1.3, "mean_absolute_difference_in_changes_between_members_as_percent_of_their_mean_size": 15.2}, "r²SCAN+rVV10 against HSE06": {"on_each_member's_sign": {"agree": 3, "disagree": 0}, "on_each_pair's_order": {"agree": 3, "disagree": 0}, "mean_difference": -0.05, "mean_absolute_difference_as_percent_of_the_mean_size": 1.8, "mean_absolute_difference_in_changes_between_members_as_percent_of_their_mean_size": 17.4}, "RPBE against HSE06": {"on_each_member's_sign": {"agree": 3, "disagree": 0}, "on_each_pair's_order": {"agree": 3, "disagree": 0}, "mean_difference": -0.00333, "mean_absolute_difference_as_percent_of_the_mean_size": 1.1, "mean_absolute_difference_in_changes_between_members_as_percent_of_their_mean_size": 19.6}}}, {"quantity": "the reverse barrier, in eV", "methods_and_checks": ["Plane-wave PAW DFT, with waves that fade out about a cutoff of 510 eV and end at 561, the one k-point (¼, ¼, ¼) and 0.01 eV of Gaussian smearing. A learned potential proposed each route, and r²SCAN and HSE06 each relaxed its ends and its elastic band, unless a member's note says otherwise. The other hybrids are single points on HSE06's path, and the other functionals on r²SCAN's. Each member has its own lowest route, so the partner atoms can differ, as well as what the series changes. A route has a start and an end. Each is this route's own local minimum, with the reactants or the products side by side, and their lowest form can lie well under it. A site alone was relaxed once from the clean stack's structure, with no search for lower forms. Against 10 measured activation energies of H₂'s reaction with dangling bonds and of the H's loss, with zero-point terms, HSE06 was 0.35 eV off on average (16% of their size). That missed our marks, but beat predicting no change between like cases. The others' mean misses were: HISS 0.36 eV (17%), r²SCAN 0.39 eV (18%). At the Si and Ge of a channel, its barriers counted from H₂ in the gas were on average 0.33 eV too low (21%), and its energies to free an H atom 0.48 eV too high (18%). Some of the measured barriers count from H₂ dissolved in the oxide, which could move that first error by 0.1 eV (6%) either way. Those are all in Si, SiGe, SiC or SiO₂, and no other material's, passivant's or step's energy was checked."], "members": [{"member": "HF", "note": "The step is Si–C + HF → Si–F + H–C. In HSE06 the program warned that an end may lie above its minimum, which would make the barrier from it too low. In HSE06 and r²SCAN an atom over 5 Å away moves by over 0.4 Å between the ends, so the energies may include a change in the stack itself.", "HSE06": 3.33, "HISS": 3.58, "r²SCAN": 3.33, "r²SCAN+rVV10": 3.29, "RPBE": 3.29}, {"member": "H₂", "note": "The step is Si–C + H₂ → Si–H + H–C. In HSE06 and r²SCAN an atom over 5 Å away moves by over 0.4 Å between the ends, so the energies may include a change in the stack itself.", "HSE06": 2.36, "HISS": 2.61, "r²SCAN": 2.26, "r²SCAN+rVV10": 2.22, "RPBE": 2.16}, {"member": "H₂O", "note": "The step is Si–C + H₂O → Si–OH + H–C. In HSE06 and r²SCAN the step between the relaxed ends differs from its name, as Si200–O281 also breaks. In HSE06 and r²SCAN an atom over 5 Å away moves by over 0.4 Å between the ends, so the energies may include a change in the stack itself.", "HSE06": 3.12, "HISS": 3.3, "r²SCAN": 3.18, "r²SCAN+rVV10": 3.15, "RPBE": 3.18}], "agreement": {"margin": 0.05, "all methods": {"on_each_member's_sign": {"agree": 3, "disagree": 0}, "on_each_pair's_order": {"agree": 3, "disagree": 0}}, "HISS against HSE06": {"on_each_member's_sign": {"agree": 3, "disagree": 0}, "on_each_pair's_order": {"agree": 3, "disagree": 0}, "mean_difference": 0.227, "mean_absolute_difference_as_percent_of_the_mean_size": 7.7, "mean_absolute_difference_in_changes_between_members_as_percent_of_their_mean_size": 7.2}, "r²SCAN against HSE06": {"on_each_member's_sign": {"agree": 3, "disagree": 0}, "on_each_pair's_order": {"agree": 3, "disagree": 0}, "mean_difference": -0.0133, "mean_absolute_difference_as_percent_of_the_mean_size": 1.8, "mean_absolute_difference_in_changes_between_members_as_percent_of_their_mean_size": 16.5}, "r²SCAN+rVV10 against HSE06": {"on_each_member's_sign": {"agree": 3, "disagree": 0}, "on_each_pair's_order": {"agree": 3, "disagree": 0}, "mean_difference": -0.05, "mean_absolute_difference_as_percent_of_the_mean_size": 2.4, "mean_absolute_difference_in_changes_between_members_as_percent_of_their_mean_size": 17.5}, "RPBE against HSE06": {"on_each_member's_sign": {"agree": 3, "disagree": 0}, "on_each_pair's_order": {"agree": 3, "disagree": 0}, "mean_difference": -0.06, "mean_absolute_difference_as_percent_of_the_mean_size": 3.4, "mean_absolute_difference_in_changes_between_members_as_percent_of_their_mean_size": 26.8}}}, {"quantity": "the reaction energy, in eV", "methods_and_checks": ["Plane-wave PAW DFT, with waves that fade out about a cutoff of 510 eV and end at 561, the one k-point (¼, ¼, ¼) and 0.01 eV of Gaussian smearing. A learned potential proposed each route, and r²SCAN and HSE06 each relaxed its ends and its elastic band, unless a member's note says otherwise. The other hybrids are single points on HSE06's path, and the other functionals on r²SCAN's. Each member has its own lowest route, so the partner atoms can differ, as well as what the series changes. A route has a start and an end. Each is this route's own local minimum, with the reactants or the products side by side, and their lowest form can lie well under it. A site alone was relaxed once from the clean stack's structure, with no search for lower forms. Against 10 measured activation energies of H₂'s reaction with dangling bonds and of the H's loss, with zero-point terms, HSE06 was 0.35 eV off on average (16% of their size). That missed our marks, but beat predicting no change between like cases. The others' mean misses were: HISS 0.36 eV (17%), r²SCAN 0.39 eV (18%). At the Si and Ge of a channel, its barriers counted from H₂ in the gas were on average 0.33 eV too low (21%), and its energies to free an H atom 0.48 eV too high (18%). Some of the measured barriers count from H₂ dissolved in the oxide, which could move that first error by 0.1 eV (6%) either way. Those are all in Si, SiGe, SiC or SiO₂, and no other material's, passivant's or step's energy was checked."], "members": [{"member": "HF", "note": "The step is Si–C + HF → Si–F + H–C. In HSE06 the program warned that an end may lie above its minimum, which would make the barrier from it too low. In HSE06 and r²SCAN an atom over 5 Å away moves by over 0.4 Å between the ends, so the energies may include a change in the stack itself.", "HSE06": -0.76, "HISS": -0.87, "r²SCAN": -0.83, "r²SCAN+rVV10": -0.81, "RPBE": -0.71}, {"member": "H₂", "note": "The step is Si–C + H₂ → Si–H + H–C. In HSE06 and r²SCAN an atom over 5 Å away moves by over 0.4 Å between the ends, so the energies may include a change in the stack itself.", "HSE06": 0.41, "HISS": 0.33, "r²SCAN": 0.49, "r²SCAN+rVV10": 0.53, "RPBE": 0.56}, {"member": "H₂O", "note": "The step is Si–C + H₂O → Si–OH + H–C. In HSE06 and r²SCAN the step between the relaxed ends differs from its name, as Si200–O281 also breaks. In HSE06 and r²SCAN an atom over 5 Å away moves by over 0.4 Å between the ends, so the energies may include a change in the stack itself.", "HSE06": -0.08, "HISS": -0.16, "r²SCAN": -0.15, "r²SCAN+rVV10": -0.14, "RPBE": -0.09}], "agreement": {"margin": 0.05, "all methods": {"on_each_member's_sign": {"agree": 3, "disagree": 0}, "on_each_pair's_order": {"agree": 3, "disagree": 0}}, "HISS against HSE06": {"on_each_member's_sign": {"agree": 3, "disagree": 0}, "on_each_pair's_order": {"agree": 3, "disagree": 0}, "mean_difference": -0.09, "mean_absolute_difference_as_percent_of_the_mean_size": 21.6, "mean_absolute_difference_in_changes_between_members_as_percent_of_their_mean_size": 2.6}, "r²SCAN against HSE06": {"on_each_member's_sign": {"agree": 3, "disagree": 0}, "on_each_pair's_order": {"agree": 3, "disagree": 0}, "mean_difference": -0.02, "mean_absolute_difference_as_percent_of_the_mean_size": 17.6, "mean_absolute_difference_in_changes_between_members_as_percent_of_their_mean_size": 12.8}, "r²SCAN+rVV10 against HSE06": {"on_each_member's_sign": {"agree": 3, "disagree": 0}, "on_each_pair's_order": {"agree": 3, "disagree": 0}, "mean_difference": 0.00333, "mean_absolute_difference_as_percent_of_the_mean_size": 18.4, "mean_absolute_difference_in_changes_between_members_as_percent_of_their_mean_size": 15.4}, "RPBE against HSE06": {"on_each_member's_sign": {"agree": 3, "disagree": 0}, "on_each_pair's_order": {"agree": 3, "disagree": 0}, "mean_difference": 0.0633, "mean_absolute_difference_as_percent_of_the_mean_size": 16.8, "mean_absolute_difference_in_changes_between_members_as_percent_of_their_mean_size": 13.7}}}, {"quantity": "the top's height over the separated reactants, with the site neutral, any molecule in the gas and any carrier at the band edge of 4H-SiC, in eV", "methods_and_checks": ["Plane-wave PAW DFT, with waves that fade out about a cutoff of 510 eV and end at 561, the one k-point (¼, ¼, ¼) and 0.01 eV of Gaussian smearing. A learned potential proposed each route, and r²SCAN and HSE06 each relaxed its ends and its elastic band, unless a member's note says otherwise. The other hybrids are single points on HSE06's path, and the other functionals on r²SCAN's. Each member has its own lowest route, so the partner atoms can differ, as well as what the series changes. A route has a start and an end. Each is this route's own local minimum, with the reactants or the products side by side, and their lowest form can lie well under it. A site alone was relaxed once from the clean stack's structure, with no search for lower forms. Against 10 measured activation energies of H₂'s reaction with dangling bonds and of the H's loss, with zero-point terms, HSE06 was 0.35 eV off on average (16% of their size). That missed our marks, but beat predicting no change between like cases. The others' mean misses were: HISS 0.36 eV (17%), r²SCAN 0.39 eV (18%). At the Si and Ge of a channel, its barriers counted from H₂ in the gas were on average 0.33 eV too low (21%), and its energies to free an H atom 0.48 eV too high (18%). Some of the measured barriers count from H₂ dissolved in the oxide, which could move that first error by 0.1 eV (6%) either way. Those are all in Si, SiGe, SiC or SiO₂, and no other material's, passivant's or step's energy was checked."], "members": [{"member": "HF", "note": "The step is Si–C + HF → Si–F + H–C. In HSE06 the program warned that an end may lie above its minimum, which would make the barrier from it too low. In HSE06 and r²SCAN an atom over 5 Å away moves by over 0.4 Å between the ends, so the energies may include a change in the stack itself.", "HSE06": 2.62, "HISS": 2.7, "r²SCAN": 2.38, "r²SCAN+rVV10": 2.2, "RPBE": 2.98}, {"member": "H₂", "note": "The step is Si–C + H₂ → Si–H + H–C. In HSE06 and r²SCAN an atom over 5 Å away moves by over 0.4 Å between the ends, so the energies may include a change in the stack itself.", "HSE06": 2.91, "HISS": 3.04, "r²SCAN": 2.82, "r²SCAN+rVV10": 2.73, "RPBE": 3.04}, {"member": "H₂O", "note": "The step is Si–C + H₂O → Si–OH + H–C. In HSE06 and r²SCAN the step between the relaxed ends differs from its name, as Si200–O281 also breaks. In HSE06 and r²SCAN an atom over 5 Å away moves by over 0.4 Å between the ends, so the energies may include a change in the stack itself.", "HSE06": 2.95, "HISS": 2.97, "r²SCAN": 2.75, "r²SCAN+rVV10": 2.53, "RPBE": 3.44}], "agreement": {"margin": 0.05, "all methods": {"on_each_member's_sign": {"agree": 3, "disagree": 0}, "on_each_pair's_order": {"agree": 2, "disagree": 1}}, "HISS against HSE06": {"on_each_member's_sign": {"agree": 3, "disagree": 0}, "on_each_pair's_order": {"agree": 2, "disagree": 0, "too_close_to_tell": 1}, "mean_difference": 0.0767, "mean_absolute_difference_as_percent_of_the_mean_size": 2.7, "mean_absolute_difference_in_changes_between_members_as_percent_of_their_mean_size": 33.3}, "r²SCAN against HSE06": {"on_each_member's_sign": {"agree": 3, "disagree": 0}, "on_each_pair's_order": {"agree": 2, "disagree": 0, "too_close_to_tell": 1}, "mean_difference": -0.177, "mean_absolute_difference_as_percent_of_the_mean_size": 6.3, "mean_absolute_difference_in_changes_between_members_as_percent_of_their_mean_size": 45.5}, "r²SCAN+rVV10 against HSE06": {"on_each_member's_sign": {"agree": 3, "disagree": 0}, "on_each_pair's_order": {"agree": 2, "disagree": 0, "too_close_to_tell": 1}, "mean_difference": -0.34, "mean_absolute_difference_as_percent_of_the_mean_size": 12.0, "mean_absolute_difference_in_changes_between_members_as_percent_of_their_mean_size": 72.7}, "RPBE against HSE06": {"on_each_member's_sign": {"agree": 3, "disagree": 0}, "on_each_pair's_order": {"agree": 2, "disagree": 0, "too_close_to_tell": 1}, "mean_difference": 0.327, "mean_absolute_difference_as_percent_of_the_mean_size": 11.6, "mean_absolute_difference_in_changes_between_members_as_percent_of_their_mean_size": 109.1}}}]}